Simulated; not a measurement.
{"formula": "K3OsN3", "space_group": "Cmcm", "property": "band gap", "method": {"name": "HSE06, without phonons or spin–orbit coupling, but for the values that name the coupling", "program": "dft", "known_error": "In our tests on 13 compounds of Ru, Rh or Os without moments, to which it gave under 2.3 eV, HSE06's gap was always wider than the measured one, by 0.35 eV on average."}, "notes": ["If this gap lies between the filled and the empty d levels of Os, excitations within that shell can absorb light far below it.", "HSE06's band edges were sought on its k-mesh, at points where the ground state's bands lie at or near their edges, and where its own levels pointed to a narrower gap. So a place that symmetry doesn't fix is usually taken from those bands, and is only rough.", "The change that spin–orbit coupling makes to the gap is from HSE06 made self-consistent with it.", "Coordinates of k are in the reciprocal axes of the conventional cell."], "values": {"band_gap_eV": 3.51, "gap_type": "indirect", "valence_top_at": "zone-boundary point k = (0, 1, 0)", "conduction_bottom_at": "near k = (0.02, 0.96, 0.4)", "least_direct_gap_eV": 3.61, "least_direct_gap_at": "near k = (0, 1, 0.27)", "band_gap_with_spin_orbit_eV": 3.49, "least_direct_gap_with_spin_orbit_eV": 3.6}, "structure": {"cell": {"a": 9.229, "b": 11.442, "c": 5.748}, "sites": [["K", "4c", 0, 0.1068, 0.25], ["K", "8g", 0.1983, 0.3864, 0.25], ["Os", "4c", 0, 0.7071, 0.25], ["N", "4c", 0, 0.8611, 0.25], ["N", "8g", 0.1669, 0.6333, 0.25]], "relaxed_in": "r²SCAN", "starting_structure": "a guess, made by putting other elements into another crystal's structure, and relaxing or resizing it with learned potentials"}, "ground_state": {"method": "r²SCAN", "program": "dft", "energy_above_hull_meV_per_atom": 0, "band_gap_eV": 2.49, "band_gap_with_spin_orbit_eV": 2.47, "magnetic_order": "none"}, "run_times": {"this_property": ["HSE06 single point with band energies, 2 runs (14 atoms): 13 s (3×3×3 k-mesh, bands at 3 k-points) and 16 s (36 k-points, bands at 6 k-points) on 16 vCPUs.", "HSE06+SOC single point with band energies (14 atoms, 3×3×3 k-mesh, bands at 3 k-points): 2.0 min on 32 vCPUs (Intel Xeon).", "Together these used 71 vCPU-minutes."]}}